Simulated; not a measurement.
{"formula": "Ca3Ni6GaB2", "space_group": "R-3m", "property": "electric field gradients and quadrupole couplings", "method": {"name": "r²SCAN", "program": "our DFT code", "known_error": "In our tests on 74 crystals, 83 quadrupole couplings of various elements lay typically 10% from the measured ones, and within 25% four times in five, though small ones can be far off."}, "notes": ["The gradients are for atoms at rest. Vzz is the tensor's principal value of largest size. A coupling is the size of eQVzz/h, for the isotope's tabulated quadrupole moment Q (Stone, IAEA, INDC(NDS)-0833, 2021). A site's number counts its element's sites in the structure's order.", "The gradient at Ni is less sure than the known error says. In our repeats of gradients over 0.3 × 10²¹ V/m² that passed our other checks, our DFT code's and VASP's sizes differed by over a quarter at 17 of 48 sites of Ni and 12 of 44 of Ir, against 4% of all others."], "caution": "Some of these results are doubtful; see the notes after them.", "structure": {"cell": {"a": 5.208, "c": 20.917}, "sites": [["Ca", "3a", 0, 0, 0], ["Ca", "6c", 0, 0, 0.144], ["Ni", "18h", 0.1642, 0.8358, 0.3974], ["Ga", "3b", 0, 0, 0.5], ["B", "6c", 0, 0, 0.3306]], "relaxed_in": "r²SCAN", "starting_structure": "a guess, made by putting other elements into another crystal's structure, and relaxing or resizing it with learned potentials"}, "values": {"sites": {"Ca1": {"Vzz_1e21_V_per_m2": 5.83, "asymmetry": 0.0, "isotope": "43Ca", "quadrupole_coupling_size_MHz": 5.75, "highest_NQR_line_MHz": 1.23}, "Ca2": {"Vzz_1e21_V_per_m2": -0.07, "asymmetry": 0.0, "isotope": "43Ca", "quadrupole_coupling_size_MHz": 0.074, "highest_NQR_line_MHz": 0.016}, "Ni": {"Vzz_1e21_V_per_m2": -1.52, "asymmetry": 0.38, "isotope": "61Ni", "quadrupole_coupling_size_MHz": 5.95, "highest_NQR_line_MHz": 3.04}, "Ga": {"Vzz_1e21_V_per_m2": -1.6, "asymmetry": 0.0, "Vzz_axis": "along c", "isotope": "69Ga", "quadrupole_coupling_size_MHz": 6.6, "highest_NQR_line_MHz": 3.3}, "B": {"Vzz_1e21_V_per_m2": -0.28, "asymmetry": 0.0, "isotope": "11B", "quadrupole_coupling_size_MHz": 0.278, "highest_NQR_line_MHz": 0.139}}}, "ground_state": {"method": "r²SCAN", "program": "our DFT code", "energy_above_hull_meV_per_atom": 0, "magnetic_order": "none"}, "notes_on_the_results": {"notes": ["By Löwdin's projections, Ga's p orbital along the axis of Vzz holds 0.95 electrons, and the two across it 0.95 each on average. These counts move charge from anions to cations, so they compare only between sites with like neighbours, and to about 0.03 electron. In our tests an imbalance of under 0.2 electron followed the gradient poorly.", "At Ca1, Ca2, Ni and B, a coarser mesh of k-points may change the gradient by up to a quarter, or by 0.04 × 10²¹ V/m² where it is small."]}, "run_times": {"this_property": ["Our DFT code, r²SCAN single point with electric field gradients (12 atoms, 1,323 k-points): 13 s on 16 vCPUs (AMD EPYC).", "Our DFT code, r²SCAN single point with electric field gradients (12 atoms, 675 k-points): 23 s on 4 vCPUs (AMD EPYC).", "Our DFT code, r²SCAN single point (12 atoms, 675 k-points): 36 s on 4 vCPUs (AMD EPYC).", "Together these used 7.4 vCPU-minutes."]}}